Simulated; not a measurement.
{"formula": "Mg3P2", "space_group": "P4_2/nmc", "property": "lattice thermal conductivity", "of": {"temperature_K": 300}, "method": {"name": "the phonons' Boltzmann equation with three-phonon, four-phonon and isotope scattering, and wave-like tunnelling between branches, on forces from r²SCAN", "program": "The DFT code, phono3py 4.13 and FourPhonon 1.3, with our own scripts for the force constants", "known_error": "In our test of r²SCAN near 300 K on 44 crystals that are bonded in three dimensions, it lay typically 13% above single crystals' measured values and 50% above polycrystals', and one in ten was off by a factor of 2."}, "notes": ["The conductivity is a mean over directions, for the perfect lattice as it is at 0 K, whether or not that survives to this temperature.", "The force constants were fitted to the forces in 36 randomly displaced supercells, with Born charges found by perturbation theory with r²SCAN.", "The strongest bonds set the cubic forces' share, which says little of a loosely held atom.", "The carriers' medians are weighted by the heat that each mode carries, and that of the free path needn't be the product of the other two. These medians follow whichever modes still carry the heat, so more scattering can raise them.", "Branches are counted from the lowest at each wavevector.", "The phonons' mesh has 125 wavevectors, and a listed mode's share of the heat is that of all its equivalent wavevectors together. The modes nearest Γ also stand for the longer waves that the mesh misses, so their shares, and those of the lowest frequencies, depend on the mesh.", "Tunnelling between branches is in the conductivity, and is left out of the shares of the heat and of the medians.", "An element's sites are numbered in the order in which the structure lists them.", "Wavevectors q are in the reciprocal axes of the conventional cell.", "The remaining notes are on the crystal's structure and ground state.", "The gap in r²SCAN is typically 20 to 30% too narrow, by our tests."], "caution": "The crystal's structure or ground state is in some doubt; see the notes after the results.", "values": {"conductivity_W_per_m_K": 4.9, "conductivity_by_axis_W_per_m_K": {"a": 5.0, "b": 5.0, "c": 4.7}, "isotopically_pure_conductivity_W_per_m_K": 5.0, "conductivity_in_100_nm_grains_W_per_m_K": 3.1, "conductivity_by_axis_within_one_100_nm_grain_W_per_m_K": {"a": 3.3, "b": 3.3, "c": 2.8}, "frequency_below_which_heat_is_carried_in_100_nm_grains_cm-1": {"50%": 70, "90%": 203}, "percent_of_heat_by_the_lowest_three_branches_in_100_nm_grains": 59, "lattice_thermal_diffusivity_mm2_per_s": 2.9, "isochoric_heat_capacity_MJ_per_m3_K": 1.68, "heat_carriers": {"median_free_path_nm": 62, "median_speed_km_per_s": 3.4, "median_lifetime_ps": 14, "percent_of_heat_capacity_that_carries_half_the_heat": 0.63}, "frequency_below_which_heat_is_carried_cm-1": {"50%": 65, "90%": 137}, "percent_of_heat_by_frequency_cm-1": {"0 to 50": 36, "50 to 75": 34, "75 to 100": 12, "100 to 125": 6, "125 to 150": 4, "150 to 175": 1, "175 to 200": 1, "200 to 225": 1, "225 to 250": 2, "over 250": 3}, "percent_of_heat_by_branch": {"1": 25, "2": 20, "3": 27, "4": 5, "5": 3, "6": 1, "7 to 120": 19}, "modes_that_carry_the_most_heat": [{"branch": 3, "at": "q = (1/5, 0, 1/5)", "equivalent_wavevectors": 8, "frequency_cm-1": 69, "speed_km_per_s": 6.9, "lifetime_ps": 14, "percent_of_heat": 7.3}, {"branch": 3, "at": "q = (1/5, 0, 0)", "equivalent_wavevectors": 4, "frequency_cm-1": 55, "speed_km_per_s": 6.7, "lifetime_ps": 16, "percent_of_heat": 5.2}, {"branch": 1, "at": "q = (1/5, 0, 0)", "equivalent_wavevectors": 4, "frequency_cm-1": 25, "speed_km_per_s": 3.2, "lifetime_ps": 68, "percent_of_heat": 5.2}, {"branch": 3, "at": "q = (0, 0, 1/5)", "equivalent_wavevectors": 2, "frequency_cm-1": 36, "speed_km_per_s": 6.5, "lifetime_ps": 54, "percent_of_heat": 5.0}, {"branch": 1, "at": "q = (1/5, 0, 1/5)", "equivalent_wavevectors": 8, "frequency_cm-1": 33, "speed_km_per_s": 3.2, "lifetime_ps": 37, "percent_of_heat": 4.4}, {"branch": 2, "at": "q = (1/5, 0, 1/5)", "equivalent_wavevectors": 8, "frequency_cm-1": 33, "speed_km_per_s": 3.4, "lifetime_ps": 28, "percent_of_heat": 3.7}, {"branch": 1, "at": "q = (1/5, 1/5, 1/5)", "equivalent_wavevectors": 8, "frequency_cm-1": 44, "speed_km_per_s": 3.8, "lifetime_ps": 23, "percent_of_heat": 3.4}, {"branch": 3, "at": "q = (1/5, 1/5, 1/5)", "equivalent_wavevectors": 8, "frequency_cm-1": 80, "speed_km_per_s": 5.0, "lifetime_ps": 12, "percent_of_heat": 3.1}], "heat_capacity_weighted_anharmonic_linewidth_percent_of_frequency": 1.6, "cubic_forces_at_classical_thermal_displacements_percent_of_harmonic": 19, "four_phonon_percent_of_heat_carrying_phonons_scattering": 5, "tunnelling_percent_of_conductivity": 10}, "structure": {"origin_choice": 2, "cell": {"a": 8.485, "c": 12.095}, "sites": [["Mg", "8g", 0.25, 0.03, 0.1214], ["Mg", "8g", 0.25, 0.507, 0.3814], ["Mg", "8g", 0.25, 0.5255, 0.8582], ["P", "4c", 0.75, 0.25, 0.5026], ["P", "4d", 0.25, 0.25, 0.4794], ["P", "8f", 0.0078, 0.9922, 0.25]], "relaxed_in": "r²SCAN", "starting_structure": "a guess, made by putting other elements into another crystal's structure, and relaxing or resizing it with learned potentials"}, "ground_state": {"method": "r²SCAN", "program": "dft", "energy_above_hull_meV_per_atom": 24, "magnetic_order": "none"}, "notes_on_the_results": {"notes": ["The conductivity would be 5% higher without four-phonon scattering, and 1% lower in the relaxation-time approximation.", "Our own correction for the longest sound waves, which phono3py's mesh samples poorly, gives 16% of the conductivity.", "The grains' walls are taken to scatter every phonon. The conductivity in grains includes 0.50 W/(m K) of tunnelling, which was calculated again with the walls' scattering added to the modes' widths. The values by axis within one grain include tunnelling.", "Tunnelling isn't calculated again for the mean values without four-phonon scattering and with one isotope of each element, but is held at 0.50 W/(m K).", "By the fitted force constants, the lowest optical mode at Γ is 83 cm⁻¹, moving the atoms mostly perpendicular to c, with 54% of its kinetic energy on Mg (23% on Mg2 and 15% on Mg1) and 46% on P (23% on P3 and 14% on P1); and the lowest mode of the waves that double the cell, at Z, is 48 cm⁻¹, moving the atoms mostly perpendicular to c, with 57% of its kinetic energy on Mg (20% on Mg3 and 19% on Mg1) and 43% on P (21% on P3 and 11% on P2). A mode can be low because its atoms are heavy, so these shares needn't show which atom is held most loosely.", "A separate calculation of its harmonic spectrum, by frozen waves, found no imaginary mode at its own wavevectors.", "The remaining notes are on the crystal's structure and ground state.", "The crystal lies 24 meV per atom above another structure of this formula, a measured one (COD 1011360) in space group Ia-3."]}, "run_times": {"this_property": ["Drawing of randomly displaced supercells: 4 s on 4 vCPUs (Intel Xeon).", "r²SCAN single point, 40 runs: from 26 s (120 atoms, 4 k-points) to 2.1 min (200 atoms, 2×2×2 k-mesh) on 16 vCPUs, summing to 32 min.", "r²SCAN DFPT permittivity and Born charges with their ground state (40 atoms, 36 k-points, further k-points of its own for the field's response): 70 s on 16 vCPUs (Intel Xeon).", "phono3py and FourPhonon, phonon Boltzmann transport with three-phonon scattering and randomly sampled four-phonon processes, after a fit of force constants to given forces (40 atoms, 125 three-phonon q-points): 4.8 min on 16 vCPUs (AMD EPYC).", "Together these used 10 vCPU-hours."]}}